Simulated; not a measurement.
{"series": "Decomposition of MCp(CO)4 in the gas", "what_changes": "the metal M", "about": "These values are gathered from the members' own records, and the series may have further members that aren't given here. A pair of members is compared in the methods that have both. The methods disagree on it if two put it in opposite orders, each by more than any stated margin, and it's otherwise too close to tell if one is within that margin. Signs are counted likewise. A percentage is null where the mean size is within the margin. Agreement between methods doesn't show that they're right.", "quantities": [{"quantity": "log10 of the forward rate per second of the first step of decomposition, or of a ceiling on it, at 300 °C", "methods_and_checks": ["Single points in Gaussian bases in the DFT code, on PBE0-D3(BJ) structures, for the single steps that a search with the learned potential OrbMol-v2 found likeliest. Saddles have transition-state theory's rates, and bonds that break without one a ceiling, from rejoining at every collision. The rates are for 10 Pa of the vapour in 100 Pa of N2, and are forward ones alone, so less is lost where the products rejoin. Surfaces, chains and routes of several steps aren't counted, and can be far faster. Against 5 measured rates of silanes' and aluminium alkyls' eliminations at high pressure, the rates were off by a mean factor of 18.1 in ωB97M-V, 19.8 in PBE0-D3(BJ) and 86.0 in r²SCAN-D4. As free-energy barriers, in ωB97M-V, 8 differences between them of over 0.2 eV (0.68 on average) were 29% off, and 100% had the right sign. So ωB97M-V missed our pass mark (tenfold, with differences under 50% off and 85% right in sign). No transition metal's rate was checked, nor the slowing at low pressure."], "members": [{"member": "NbCp(CO)4", "note": "In ωB97M-V at 300 °C the fastest is NbCp(CO)4 → NbCp(CO)3 + CO, which has only a ceiling. It's for single molecules, with no oligomer counted. Its own record has doubts.", "ωB97M-V": 4.4, "PBE0-D3(BJ)": 0.7, "r²SCAN-D4": -0.1, "ωB97M(2)": 1.6, "CCSD(T)": 2.2}, {"member": "TaCp(CO)4", "note": "In ωB97M-V at 300 °C the fastest is TaCp(CO)4 → TaCp(CO)3 + CO, which has only a ceiling. It's for single molecules, with no oligomer counted. Its own record has doubts.", "ωB97M-V": 2.6, "PBE0-D3(BJ)": -1.2, "r²SCAN-D4": -2.2, "ωB97M(2)": -0.6, "CCSD(T)": 0.4}], "agreement": {"margin": 0.5, "all methods": {"on_each_member's_sign": {"agree": 0, "disagree": 1, "too_close_to_tell": 1}, "on_each_pair's_order": {"agree": 1, "disagree": 0}}, "PBE0-D3(BJ) against ωB97M-V": {"on_each_member's_sign": {"agree": 1, "disagree": 1}, "on_each_pair's_order": {"agree": 1, "disagree": 0}, "mean_difference": -3.75, "mean_absolute_difference_as_percent_of_the_mean_size": 107.1, "mean_absolute_difference_in_changes_between_members_as_percent_of_their_mean_size": 5.6}, "r²SCAN-D4 against ωB97M-V": {"on_each_member's_sign": {"agree": 0, "disagree": 1, "too_close_to_tell": 1}, "on_each_pair's_order": {"agree": 1, "disagree": 0}, "mean_difference": -4.65, "mean_absolute_difference_as_percent_of_the_mean_size": 132.9, "mean_absolute_difference_in_changes_between_members_as_percent_of_their_mean_size": 16.7}, "ωB97M(2) against ωB97M-V": {"on_each_member's_sign": {"agree": 1, "disagree": 1}, "on_each_pair's_order": {"agree": 1, "disagree": 0}, "mean_difference": -3.0, "mean_absolute_difference_as_percent_of_the_mean_size": 85.7, "mean_absolute_difference_in_changes_between_members_as_percent_of_their_mean_size": 22.2}, "CCSD(T) against ωB97M-V": {"on_each_member's_sign": {"agree": 1, "disagree": 0, "too_close_to_tell": 1}, "on_each_pair's_order": {"agree": 1, "disagree": 0}, "mean_difference": -2.2, "mean_absolute_difference_as_percent_of_the_mean_size": 62.9, "mean_absolute_difference_in_changes_between_members_as_percent_of_their_mean_size": 0.0}}}]}